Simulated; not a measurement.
{"formula": "K2Y4Cu4Se9", "space_group": "C2/m", "property": "band gap under pressure", "method": {"name": "r²SCAN, from cells of slightly less and more volume with the shape and atoms relaxed, at 0 K", "program": "dft", "known_error": "In our tests of r²SCAN on nine mostly stiff crystals without moments, the gap's dE/d ln V was on average 1.0 eV from the measured one and its dE/dP 7 meV per GPa, though a soft crystal's error per GPa can be many times that."}, "notes": ["The remaining notes are on the crystal's structure and ground state.", "r²SCAN puts Cu's and Ag's filled d levels too high, so such a compound's gap is typically 0.6 to 1.1 eV too narrow, and can close."], "values": {"gap_slope_with_pressure_meV_per_GPa": -44.2, "gap_slope_with_log_volume_eV": 2.2, "least_direct_gap_slope_with_log_volume_eV": 1.67, "hydrostatic_bulk_modulus_GPa": 49.8}, "structure": {"cell": {"a": 14.247, "b": 4.1, "c": 16.479, "beta": 109.28}, "sites": [["K", "4i", 0.0321, 0, 0.7679], ["Y", "4i", 0.2333, 0, 0.6041], ["Y", "4i", 0.3449, 0, 0.9445], ["Cu", "4i", 0.2405, 0, 0.2285], ["Cu", "4i", 0.4274, 0, 0.5295], ["Se", "2a", 0, 0, 0], ["Se", "4i", 0.1348, 0, 0.4238], ["Se", "4i", 0.3018, 0, 0.105], ["Se", "4i", 0.3548, 0, 0.7777], ["Se", "4i", 0.392, 0, 0.3704]], "relaxed_in": "r²SCAN", "starting_structure": "a calculated one from the Materials Project"}, "ground_state": {"method": "r²SCAN", "program": "dft", "energy_above_hull_meV_per_atom": 6, "band_gap_eV": 0.95, "magnetic_order": "none"}, "notes_on_the_results": {"notes": ["With 2% less and more volume (steps of 0.02 in ln V), and the shape and atoms relaxed, the pressure changes by +1.04 and −0.95 GPa, which is a bulk modulus of 49.8 GPa. Each 1% of volume changes a by 0.38%, b by 0.27% and c by 0.37%, and the angles too.", "The r²SCAN gap changes by −43 meV when squeezed and by +45 meV when stretched, so dE/d ln V is 2.20 eV and dE/dP is −44.2 meV per GPa.", "The least direct gap changes by −32 meV when squeezed and by +34 meV when stretched, so its dE/d ln V is 1.67 eV and its dE/dP is −33.5 meV per GPa."]}, "run_times": {"this_property": ["r²SCAN relaxation in a fixed cell, 7 runs (19 atoms, 108 k-points): from 26 s (3 steps) to 48 s (5 steps) on 16 vCPUs, summing to 4.5 min.", "r²SCAN single point with band energies, 3 runs (19 atoms): from 8 s (36 k-points, bands at 33 k-points) to 13 s (60 k-points, bands at 35 k-points) on 16 vCPUs (AMD EPYC), summing to 34 s.", "Together these used 81 vCPU-minutes."]}}